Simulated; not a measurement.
{"formula": "Sr4Zn2AlSi5", "space_group": "P-6m2", "property": "optical response and colour of a metal", "method": {"name": "r²SCAN", "program": "dft", "known_error": "In our tests on 21 metals, its reflectance near 633 nm missed the measured one by 4 percentage points in the median, but by 19 to 28 in copper, TiN and AuAl₂, and in an earlier test by 38 in VN."}, "notes": ["The spectrum is that of independent particles, without local fields or spin–orbit coupling. The free electrons' damping isn't calculated, but taken as 0.1 eV. The transitions between bands are smeared by 0.1 eV, and their lifetimes, which would smooth peaks and dips, are left out.", "A reflectance is a flat surface's at normal incidence, and the colour is that of its mirror reflection in daylight. They and ε are means over polarisations. The film is free-standing and has that mean ε, and the sunlight is AM1.5G. The sphere is far smaller than the wavelength, and a value for a range is a mean over photon energy. The dip is the lowest clear local minimum from 390 to 750 nm, and its place is only rough.", "The lowest plasmon is taken as the first energy at which ε₁ rises through zero with an ε₂ under 2, or under 5 if that zero is sharp. The strongest peak of energy loss can lie far higher. Over 8 eV ε₁ often grazes zero, so the plasmon can be many eV wide, and another zero could have counted. Its energy hasn't been tested against measurement."], "values": {"unscreened_plasma_energy_of_free_electrons_eV": 3.78, "least_unscreened_plasma_energy_over_polarisations_eV": 0.31, "polarisation_of_plasmon_and_onset": "across c", "lowest_plasmon_eV": 12.61, "interband_onset_eV": null, "reflectance_percent": {"450 nm": 37, "550 nm": 33, "633 nm": 34, "650 nm": 36}, "permittivity_at_633_nm": {"ε1": 4.7, "ε2": 8.9}, "dip_in_reflectance": {"wavelength_nm": 580, "reflectance_percent": 33}, "interband_ε2": {"0.5 eV": 15, "0.75 eV": 8.2, "1 eV": 8.2, "1.25 eV": 13, "1.5 eV": 12, "2 eV": 8.7, "3 eV": 17, "5 eV": 6.7}, "colour_CIELAB": {"L*": 65, "a*": 1, "b*": -6, "C*": 6}, "sunlight_absorbed_by_an_opaque_piece_percent": 55, "daylight_through_a_10_nm_film_percent": 43, "width_of_hyperbolic_range_eV": 0.61, "absorption_of_a_small_sphere_in_water_um2_per_um3": {"400 to 700 nm": 13, "700 to 1350 nm": 8.7}, "mean_interband_ε2_from_800_to_2500_nm": 11}, "structure": {"cell": {"a": 4.219, "c": 18.664}, "sites": [["Sr", "2g", 0, 0, 0.1329], ["Sr", "2g", 0, 0, 0.3754], ["Zn", "2h", "1/3", "2/3", 0.2539], ["Al", "1e", "2/3", "1/3", 0], ["Si", "1c", "1/3", "2/3", 0], ["Si", "1d", "1/3", "2/3", 0.5], ["Si", "1f", "2/3", "1/3", 0.5], ["Si", "2i", "2/3", "1/3", 0.2526]], "relaxed_in": "r²SCAN", "starting_structure": "a calculated one, made by putting other elements into a structure from the Materials Project or the Crystallography Open Database and relaxing it with the learned potential PET-OMat"}, "ground_state": {"method": "r²SCAN", "program": "dft", "energy_above_hull_meV_per_atom": 41, "magnetic_order": "none"}, "notes_on_the_results": {"notes": ["The free electrons' plasma energy is 3.78 eV (4.6 across c and 0.3 along c). The plasmon is given for light polarised across c, where the crystal conducts best. That polarisation's ε₁ first rises through zero at 1.12 eV, but with an ε₂ of 12 that is too damped to count as a plasmon. The lowest zero that is sharp, or has little loss, is the plasmon at 12.61 eV.", "Up to 8 eV, the mean ε₂ of the transitions between bands has local peaks of 13 at 1.3 eV and 17 at 3.1 eV. For light polarised across c, the ε₂ of the transitions between bands is already over 1 at 0.3 eV, the lowest energy that is looked at, so no onset is given. A clear window, in which it stays under 1 just above the plasmon, is looked for only where the plasmon lies under 5 eV.", "At 633 nm, depending on the polarisation, it reflects 31% across c and 41% along c, a contrast of 10 points.", "Between 0.5 and 5 eV, a small sphere of it in water absorbs with its most prominent peak at 1.84 eV, where its cross-section for each volume is 16 μm² per μm³ and ε is 0.32 + 8.2i for the polarisation that absorbs most. By 5 eV that cross-section has risen further, to 73. The sphere's plasmon needs ε₁ near −3.5 and a small ε₂.", "From 0.3 eV, the lowest energy that is looked at, to 0.91 eV the crystal is hyperbolic: ε₁ is negative for one polarisation and positive for another, and in both larger in size than ε₂. The loss matters least at 0.38 eV, where ε is −127 + 54i across c and 25 + 8.0i along c. Its upper end is set by the negative ε₁, and just beyond it ε is −10 + 11i across c."]}, "run_times": {"this_property": ["r²SCAN single point with independent-particle optics (12 atoms, 300 k-points, 101 empty bands, k·p interpolation between the k-points): 30 min on 4 vCPUs (AMD EPYC)."]}}